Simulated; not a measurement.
{"film": "borophosphosilicate glass with three B and two P to 14 Si", "guest": "V", "method": "Plane-wave PAW DFT in our DFT code, at Γ, in fixed periodic cells with one added atom of the guest. Many starts were proposed by a learned potential, and r²SCAN found every structure here, with a cutoff of 330 eV, coarse grids and a held total spin. Energies are single points at those structures, with a free spin and the program's search for lower electronic states, in r²SCAN, r²SCAN+rVV10 and PBEsol at 570 eV, and in HSE06 and DD-PBE0 at 510 eV. (The cutoffs are smooth, and the program's warnings quote their upper ends, 10% higher.) Another method may prefer another site, spin or path than r²SCAN's. DD-PBE0 is PBE0 with 1/ε∞ of exact exchange, here 0.46. A full shell with a wide gap was tested for a magnetic state only in r²SCAN. There is no spin–orbit coupling, and no thermal or zero-point term. A cell's highest filled and lowest empty Kohn–Sham levels are given where they lie at the guest, shifted for its images, which can put them outside the gap.", "cells": "The film is modelled by 5 periodic cells, with no surface, which were chosen from 12 for a low energy and a wide gap. Each was built from chosen groups, with no dangling bond, by Wooten, Winer and Weaire's bond switching on our own rough springs, at a chosen 2.18 g/cm³, so its chemistry is assumed, and a deposited film has more defects. The learned potential PET-MAD-S 1.6 then relaxed each, with or without a brief anneal, and kept whichever of 40 or more local disturbances lowered it, and r²SCAN+rVV10 relaxed it to zero stress. This record uses 2 of them.", "check_against_measurements": "We found no measured energy of solution or charge level to check these against. Ten ions' bonds in silica, two silicate glasses and As₂Se₃ were a mean of 3.7% from those in X-ray absorption, and mostly too long, which missed our mark of 3%. The measured ions have compensating charges nearby, which these lack, and six are in a glass of another composition.", "known_errors": "Cells scatter by a median 0.14 eV, and in 10 trials another seed's first search moved the stablest energy by a mean of 0.15 eV (each about 6% of a typical one), and at worst by 0.65 eV. In cells four times as large, 9 energies at charge +1 moved by a mean of 0.02 eV (about 1%), 16 at +2 by 0.10 eV (2%), and 10 at higher charges by 0.25 eV (5%), and at worst by 0.53 eV. About a tenth of charged sites have a potential that is centred away from the guest, and can be further off. VASP's r²SCAN, at the same structures, differed from 21 energies of solution by a mean of 0.04 eV (1.5%). A search twice as hard found a site over 0.1 eV lower for 16 of 81 charges, and ended that much higher for 3. Real films have rarer and deeper sites, and other defects, than a few small cells do, and their density may differ.", "film_alone": {"atoms_in_a_cell": {"Si": 28, "B": 6, "P": 4, "O": 75}, "density_g_per_cm3": 2.26, "r²SCAN_permittivity_at_Γ_as_a_median_of_three_cells": {"static": 3.95, "optical": 2.19}, "gap_at_Γ_eV": {"r²SCAN": 5.89, "r²SCAN+rVV10": 5.76, "PBEsol": 5.25, "HSE06": 7.01, "DD-PBE0": 9.91}}, "definitions": "An energy of solution is that of moving one atom from its own crystal (bcc V, relaxed in each semilocal method on a dense mesh), or from the vacuum, to the lowest site found in a cell. Any electrons go to or from the middle of that method's gap. A real contact sets another Fermi level, and each eV higher adds the charge × 1 eV, so a negative energy needn't mean that the metal dissolves. A charge is the whole cell's, and needn't be the guest's oxidation state. Its images are corrected by Kumagai and Oba's scheme. Charges from 0 to +3 were tried. A learned potential relaxed over 100 starts in a cell, in its voids and its bonds, and at each charge r²SCAN relaxed the lowest few and some others. The guest replaces no atom, so a slow reaction with the film could end lower. A charge has values only if r²SCAN leaves no loose electron, hole or spin in the film in at least half of the cells, though the film's own bonds may take up or give a pair of electrons. A level under 0 or over the gap lies in a band. Two of the film's atoms count as bonded up to 0.33 Å over their covalent radii's sum, unless both are Si, Ge, B or P and they share two or more N, O or C neighbours. A bond is listed as broken or made only if their distance also changes by over 0.5 Å, and a metal's contacts with metals, Si or Ge aren't listed.", "stablest_charge_at_mid-gap": {"r²SCAN": "0", "r²SCAN+rVV10": "0", "PBEsol": "+1", "HSE06": "0", "DD-PBE0": "+2"}, "its_mean_energy_of_solution_eV": {"from_its_crystal": {"r²SCAN": 0.28, "r²SCAN+rVV10": 0.21, "PBEsol": 1.33}, "from_the_free_atom": {"r²SCAN": -4.37, "r²SCAN+rVV10": -4.7, "PBEsol": -4.65, "HSE06": -3.95, "DD-PBE0": -4.85}}, "references'_moments_μB": {"the_free_atom": 5.0}, "mean_charge_levels_over_the_valence_edge_eV": {"r²SCAN": {"+3/+2": 0.15, "+2/+1": 2.48, "+1/0": 2.64}, "r²SCAN+rVV10": {"+3/+2": 0.18, "+2/+1": 2.44, "+1/0": 2.64}, "PBEsol": {"+3/+2": 0.34, "+2/+1": 1.67, "+1/0": 2.71}, "HSE06": {"+3/+2": 0.77, "+2/0": 3.47}, "DD-PBE0": {"+3/+2": 2.18, "+2/0": 5.36}}, "methods_agree_on": {"the_stablest_charge": false, "the_sign_from_its_crystal": true, "the_sign_from_the_free_atom": true}, "by_charge": {"0": {"mean_from_its_crystal_eV": {"r²SCAN": 0.28, "r²SCAN+rVV10": 0.21, "PBEsol": 1.41}, "mean_from_the_free_atom_eV": {"r²SCAN": -4.37, "r²SCAN+rVV10": -4.7, "PBEsol": -4.57, "HSE06": -3.95, "DD-PBE0": -4.05}, "r²SCAN_lowest_sites": {"cell 1": {"from_its_crystal_eV": 0.1, "film's_bonds_changed": {"broken": {"P–O": 1}, "made": {"B–O": 1}}, "neighbours_Å": "O 1.98, O 2.07, O 2.12, O 2.16, O 2.16, O 2.74", "guest's_Bader_charge_e": 1.54, "cell's_moment_μB": 3.0, "guest's_Hirshfeld_moment_μB": 2.64, "highest_filled_level": {"over_the_film's_valence_edge_eV": 3.44, "share_on_the_guest": 0.82}}, "cell 2": {"film's_bonds_changed": {"broken": {"P–O": 1}}, "neighbours_Å": "O 1.92, O 1.93, O 2.00", "guest's_Bader_charge_e": 1.49, "cell's_moment_μB": 3.0, "guest's_Hirshfeld_moment_μB": 2.74, "highest_filled_level": {"over_the_film's_valence_edge_eV": 3.57, "share_on_the_guest": 0.82}, "lowest_empty_level": {"over_the_film's_valence_edge_eV": 5.55, "share_on_the_guest": 0.77}, "atoms_within_3.6_Å_of_the_guest_xyz": "O -0.75 1.76 0.04; O 1.64 0.31 -0.96; O -0.53 -1.52 -1.19; O -2.25 -1.03 1.41; P 0.17 -2.21 -2.32; P -0.51 3.08 -0.77; Si 2.37 -0.27 -2.21; O 1.14 3.09 -1.07; O 1.61 -1.76 -2.58"}}}, "+1": {"mean_from_its_crystal_eV": {"r²SCAN": 0.58, "r²SCAN+rVV10": 0.45, "PBEsol": 1.33}, "mean_from_the_free_atom_eV": {"r²SCAN": -4.07, "r²SCAN+rVV10": -4.46, "PBEsol": -4.65, "HSE06": -3.77, "DD-PBE0": -3.87}, "r²SCAN_lowest_sites": {"cell 1": {"from_its_crystal_eV": 0.45, "charge_correction_in_that_eV": 0.45, "film's_bonds_changed": {"broken": {"P–O": 1}, "made": {"B–O": 1}}, "neighbours_Å": "O 1.81, O 1.97, O 1.99, O 2.08, O 2.13", "guest's_Bader_charge_e": 1.92, "cell's_moment_μB": 2.0, "guest's_Hirshfeld_moment_μB": 1.83, "highest_filled_level": {"over_the_film's_valence_edge_eV": 0.55, "share_on_the_guest": 0.75}, "lowest_empty_level": {"over_the_film's_valence_edge_eV": 2.08, "share_on_the_guest": 0.76}, "atoms_within_3.6_Å_of_the_guest_xyz": "O 0.12 -1.39 -1.16; O 0.37 1.56 -1.14; O -0.68 -1.03 1.56; O -1.96 0.62 -0.28; O 2.11 0.00 0.30; B -2.67 -0.58 -0.60; O -1.03 2.19 1.47; Si -2.13 2.14 0.31; O 1.42 0.01 2.71; Si 0.43 -1.28 2.76; O -2.83 -1.47 0.38; B -2.34 -1.37 1.72; P 1.02 -2.71 -1.41; Si 3.04 -0.55 -0.99; P -0.42 2.65 -1.83; Si 2.65 0.53 1.81; O 2.54 -2.06 -1.24; O -2.93 -0.74 -1.91; O 0.85 -3.48 0.01"}, "cell 2": {"charge_correction_in_that_eV": 0.48, "film's_bonds_changed": {"broken": {"P–O": 1}}, "neighbours_Å": "O 1.78, O 1.82, O 1.91, O 2.74", "guest's_Bader_charge_e": 1.87, "cell's_moment_μB": 2.0, "guest's_Hirshfeld_moment_μB": 1.91, "highest_filled_level": {"over_the_film's_valence_edge_eV": 0.73, "share_on_the_guest": 0.75}, "lowest_empty_level": {"over_the_film's_valence_edge_eV": 1.94, "share_on_the_guest": 0.78}}}}, "+3": {"mean_from_its_crystal_eV": {"r²SCAN": 3.85, "r²SCAN+rVV10": 3.6, "PBEsol": 4.57}, "mean_from_the_free_atom_eV": {"r²SCAN": -0.8, "r²SCAN+rVV10": -1.31, "PBEsol": -1.41, "HSE06": -1.15, "DD-PBE0": -2.08}, "r²SCAN_lowest_sites": {"cell 1": {"from_its_crystal_eV": 3.62, "charge_correction_in_that_eV": 3.48, "film's_bonds_changed": {"broken": {"Si–O": 1}, "made": {"Si–O": 1}}, "neighbours_Å": "O 1.92, O 2.06, O 2.09, O 2.11, O 2.12, O 2.17", "guest's_Bader_charge_e": 2.02, "cell's_moment_μB": 2.0, "guest's_Hirshfeld_moment_μB": 1.84, "highest_filled_level": {"over_the_film's_valence_edge_eV": -2.04, "share_on_the_guest": 0.74}, "lowest_empty_level": {"over_the_film's_valence_edge_eV": -0.77, "share_on_the_guest": 0.78}}, "cell 2": {"charge_correction_in_that_eV": 3.47, "film's_bonds_changed": {"broken": {"Si–O": 1}, "made": {"Si–O": 1}}, "guest's_Bader_charge_e": 1.99, "cell's_moment_μB": 2.0, "guest's_Hirshfeld_moment_μB": 1.81, "highest_filled_level": {"over_the_film's_valence_edge_eV": -0.98, "share_on_the_guest": 0.7}, "lowest_empty_level": {"over_the_film's_valence_edge_eV": 0.27, "share_on_the_guest": 0.77}}}}}, "doubts": ["Some of these results are doubtful; see the notes after them."], "notes_on_the_results": {"doubts": ["No lower charge than the stablest was tried."]}, "run_times": ["the guest's starting places, by geometry alone, 2 runs: 11 to 18 s each on 4 vCPUs (AMD EPYC 9755).", "relaxations with a learned potential, and not DFT, 16 runs (114 atoms): 4 to 26 s each on one shared H100.", "relaxations at each charge, in r²SCAN at the searches' cutoff, in our DFT code, 2 runs (114 atoms): 316 to 324 s each on one H100.", "single points in r²SCAN, then r²SCAN+rVV10, then PBEsol, with the search for lower states, in our DFT code, 10 runs (113 to 114 atoms): 68 to 448 s each on 8 vCPUs (AMD EPYC, AMD EPYC 9755, Intel Xeon).", "single points in HSE06, then DD-PBE0, with the search for lower states, in our DFT code, 2 runs (113 atoms): 15 to 17 s each on one H200.", "relaxations at each charge, in r²SCAN at the searches' cutoff, in our DFT code (114 atoms): 2,815 s on 4 vCPUs (AMD EPYC 9755).", "single points in HSE06, then DD-PBE0, with the search for lower states, in our DFT code, 8 runs (114 atoms): 31 to 82 s each on one H100.", "relaxations of the film with the guest taken out, in r²SCAN at the searches' cutoff, in our DFT code, 2 runs (113 atoms): 649 to 749 s each on 4 vCPUs (AMD EPYC 9755).", "single points in r²SCAN, with the search for lower states, in our DFT code, 2 runs (113 atoms): 141 to 220 s each on 8 vCPUs (AMD EPYC 9755).", "the free atom in r²SCAN, in our DFT code (1 atoms): 92 s on 8 vCPUs (AMD EPYC).", "the free atom in r²SCAN+rVV10, in our DFT code (1 atoms): 97 s on 8 vCPUs (AMD EPYC).", "the free atom in PBEsol, in our DFT code (1 atoms): 85 s on 8 vCPUs (AMD EPYC).", "the free atom in HSE06, in our DFT code (1 atoms): 114 s on 8 vCPUs (AMD EPYC).", "the free atom in DD-PBE0, in our DFT code (1 atoms): 535 s on 8 vCPUs (AMD EPYC 9755).", "the guest's own crystal, relaxed in r²SCAN, in our DFT code (1 atoms): 15 s on 8 vCPUs (AMD EPYC).", "the guest's own crystal, relaxed in r²SCAN+rVV10, in our DFT code (1 atoms): 14 s on 8 vCPUs (AMD EPYC).", "the guest's own crystal, relaxed in PBEsol, in our DFT code (1 atoms): 9 s on 8 vCPUs (AMD EPYC)."]}